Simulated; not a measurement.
{"formula": "RbCoF3", "space_group": "Pm-3m", "property": "the optical frequencies, with the atoms that move in each", "method": {"name": "lattice dynamics at Γ, starting from the crystal as relaxed in revPBE", "program": "our DFT code", "run_in": "revPBE", "as_run": ["Our DFT code calculated the vibrations at Γ by perturbation theory in revPBE, for the relaxed crystal, in its magnetic order and averaged over that order's domains."], "in_general": "The harmonic frequencies at the zone centre of the primitive cell are calculated in the ground state's own method and magnetic order, for a metal or an insulator. They leave out the longitudinal shift, anharmonicity and the rest of the zone, so they can't show that a crystal is stable. Against 15 or more crystals' measurements, r²SCAN's and HSE06's highest frequency was typically 2 or 3% off, more if soft. Our DFT code gives the force constants, or VASP the forces on displaced atoms, from which our own scripts take them. The scripts impose the crystal's symmetry and the acoustic sum rule, and find the modes."}, "notes": ["Our DFT code calculated the vibrations at Γ by perturbation theory in revPBE, for the relaxed crystal, in its magnetic order and averaged over that order's domains."], "values": {"lowest_optical_vibration_at_Γ_in_cm⁻¹": 107, "highest_vibration_at_Γ_without_the_longitudinal_shift_in_cm⁻¹": 289}, "structure": {"cell": {"a": 4.244}, "sites": [["Rb", "1a", 0, 0, 0], ["Co", "1b", 0.5, 0.5, 0.5], ["F", "3c", 0, 0.5, 0.5]], "relaxed_in": "revPBE", "starting_structure": "a calculated one from the Materials Cloud three-dimensional crystals database, as copied in the data set Massive Atomic Diversity"}, "notes_on_the_results": {"notes": ["Optical vibrations at Γ in cm⁻¹, each with the element that has the largest share of its kinetic energy: 107 (×3, 57% Rb), 178 (×3, 100% F), 198 (×3, 57% F), 289 (×3, 97% F). In a polar crystal these are the transverse frequencies.", "Each element's frequency in cm⁻¹, if one of its atoms moved in every primitive cell, all in step, with the other atoms held, as a root mean square over sites and directions: Rb 82, Co 148 and F 214. The root mean square of all the frequencies at Γ, with the three acoustic ones as zero, is 182 cm⁻¹."]}, "run_times": {"this_calculation": ["Our DFT code, revPBE DFPT Γ-point phonons with their ground state (10 atoms, 196 k-points, spin-polarised): 64 s on 16 vCPUs (AMD EPYC)."]}}